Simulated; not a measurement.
{"formula": "Ba2PdH4", "space_group": "Pnma", "property": "spin–orbit splittings at the band edges", "method": {"name": "r²SCAN with spin–orbit coupling", "program": "dft", "known_error": "In our tests on 11 semiconductors with no atom heavier than tellurium, r²SCAN's split-off energies were typically 5% under the measured ones (in Carrier and Wei, arXiv:cond-mat/0403409), while its gaps are usually too narrow, and its spin splittings have had only one test against measurement (Sakano et al., arXiv:1205.3005)."}, "notes": ["The bands, and so the gap, were made self-consistent with spin–orbit coupling, with no atom moved.", "The crystal has an inversion, which with time reversal keeps every level twofold, so no band's spins are split.", "Coordinates of k are in the reciprocal axes of the conventional cell.", "The remaining notes are on the crystal's structure and ground state.", "The gap in r²SCAN is typically 20 to 30% too narrow, by our tests."], "values": {"r²SCAN_gap_without_the_coupling_eV": 1.87, "r²SCAN_gap_with_the_coupling_eV": 1.85, "valence_top_at": "near k = (0, 0.15, 0.48)", "conduction_bottom_at": "zone-boundary point k = (0, 0.5, 0.5)", "valence_spin_splitting_meV": 0, "valence_spin_splitting_coefficient_α_eV_Å": 0, "conduction_spin_splitting_meV": 0, "conduction_spin_splitting_coefficient_α_eV_Å": 0}, "structure": {"cell": {"a": 8.052, "b": 5.775, "c": 10.183}, "sites": [["Ba", "4c", 0.0131, 0.25, 0.1668], ["Ba", "4c", 0.3539, 0.25, 0.9034], ["Pd", "4c", 0.259, 0.25, 0.5804], ["H", "4c", 0.1715, 0.25, 0.4196], ["H", "4c", 0.4764, 0.25, 0.6112], ["H", "8d", 0.1787, 0.5048, 0.6561]], "relaxed_in": "r²SCAN", "starting_structure": "a calculated one from the Materials Project"}, "ground_state": {"method": "r²SCAN", "program": "dft", "energy_above_hull_meV_per_atom": 0, "magnetic_order": "none"}, "notes_on_the_results": {"notes": ["Without the coupling, neither edge is a threefold level that lies clear of the other bands, so no split-off energy is given."]}, "run_times": {"this_property": ["r²SCAN+SOC single point with band energies (28 atoms, 24 k-points, with a search for the band edges over many further k-points): 25 s on 16 vCPUs (AMD EPYC)."]}}